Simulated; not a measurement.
{"pair": "He–La", "atomic_numbers": [2, 57], "series": ["Short-range repulsion between He and another atom", "Short-range repulsion between La and another atom"], "about": "The energy of two neutral atoms as they're pushed together, over that of the separate atoms in the same method. It sets how an ion scatters and slows in plasma etching, sputtering and implantation. Each value is that of the lowest electronic state found with the nuclei at rest. A real collision can be too fast to stay in that state, and can eject electrons, and in a solid the neighbours change the last few eV.", "method": "All-electron calculations in PySCF, spin-unrestricted, with scalar relativity (spin-free X2C), Gaussian nuclei, density fitting and no spin–orbit coupling. The basis is Dyall's uncontracted all-electron triple-zeta one, to which we added even-tempered diffuse functions, and d and f functions in its gaps. It has no counterpoise correction. Of the functionals, r²SCAN is the main one, and only ωB97M-V has a term for dispersion.", "search": "At each distance r²SCAN searched the spins and the numbers of filled σ, π, δ and φ orbitals, in the like double-zeta basis, with real orbitals and the symmetry C2v. It moved one electron at a time, tried the neighbouring distances' configurations and orbitals, and tried opposite spins on the two atoms. The other methods ranked up to twelve of its configurations within 2 eV of its lowest, in that basis. Its own lowest few and each of theirs were then run in the triple-zeta basis, where each method gives its lowest. They all start from r²SCAN's orbitals, so they can miss a state that it puts higher or lacks, as where Hartree–Fock would part the two spins further, or slide into another of the same symmetry. No solution's stability was tested, so one may be a saddle point, and too high. For each free atom, up to eight within 2 eV were run in every method. A d-block atom was also run from every high-spin filling of its s and d orbitals, and of their hybrids. Under about 100 eV, Hartree–Fock then made a like search of its own for the pair, and gives the lower of its two results. MP2 and CCSD(T) weren't run on that search's states.", "correlated_methods": "CCSD(T) is unrestricted MP2 in the triple-zeta basis, plus the difference between CCSD(T) and MP2 in the double-zeta one, without its highest empty orbitals. For the pair it's the lowest over the configurations that are lowest in r²SCAN, ωB97M-V or MP2. A run with an amplitude over 0.6 has broken down, and isn't counted, for the pair or for an atom. CCSD(T) also needs the same Hartree–Fock determinant in both bases. So under 100 eV it isn't given where a jump in the difference between their MP2 correlation energies suggests otherwise, as at about 0.2% of points. MP2 and CCSD(T) correlate the outer 31 of the 59 electrons, and are given only at distances where a gap still lies between those and the rest. In MP2 tests of four heavy pairs that freeze shallow shells, that raised the repulsion by up to 4% at 20 to 110 eV, and by up to 16% at a few eV.", "formulas": "ZBL, Kr–C and Molière aren't calculations of this pair. They're the general screened Coulomb formulas that simulators of sputtering and implantation use, with the last two on Firsov's screening length, as in SDTrimSP's manual (Mutzke et al., report IPP 2019-02).", "numerical_checks": "A sample of 89 pairs was searched again, about twice as widely. Atoms with open d shells are the hardest to search, and there is one such atom in 39 of those pairs, and two in 14. Of the sample's 1845 distances, the second search was over 0.05 eV lower at 5 (at worst by 0.08 eV, for Mg–La at 2.2 Å, or 4% of its energy of 2.11 eV), and the first at 4 (at worst by 0.12 eV, for Br–Zr at 2 Å, or 7.1% of its energy of -1.67 eV). At 24 test geometries of 12 pairs, a much finer grid, exact integrals on the same density, and dropping fewer nearly dependent functions each moved r²SCAN's repulsion by at most 0.004 eV, and at most 0.7%.", "lab_check": "This sort of pair hasn't been checked against measurements, which we have only for pairs of noble gases. Pairs of noble gases missed our check against 26 curves of 14 pairs, which were fitted to the scattering of fast beams between 1954 and 1974, and mostly come from one review (Leonas, Sov. Phys. Usp. 15, 266 (1973)). At the middles of those curves, from 0.4 to 78 eV, r²SCAN's closest approach is off by a mean 5.4% (the mark was 5%, the signed mean is +3.7% and the worst 13%), CCSD(T)'s by 5.4% and the ZBL formula's by 9.7%. In its changes between pairs, of a mean 0.61 Å, r²SCAN is off by 21% (the mark was a third), with the right sign in 219 of the 222 over 0.1 Å.", "doubts": ["CCSD(T) puts the free La atom's configuration that is lowest in r²SCAN 0.5 eV over another. So the two methods' curves end in unlike atoms, and r²SCAN's last few eV are less sure, as are the formulas' errors against them."], "free_atoms_in_r²SCAN": {"He": {"spin": 0, "highest_filled_level_eV": -16.54}, "La": {"spin": 3, "highest_filled_level_eV": -2.94, "spin_in_other_methods": {"LDA": 1, "PBE0": 1, "ωB97M-V": 1, "MP2": 1, "CCSD(T)": 1}}}, "energies_eV": [{"distance_Å": 0.1, "r²SCAN": 7565.2, "LDA": 7561.5, "PBE0": 7564.3, "ωB97M-V": 7565.0, "Hartree–Fock": 7571.2, "MP2": 7567.8, "CCSD(T)": 7567.6, "ZBL": 7946.7, "Kr–C": 7693.5, "Molière": 7354.4}, {"distance_Å": 0.125, "r²SCAN": 5244.8, "LDA": 5241.3, "PBE0": 5244.2, "ωB97M-V": 5244.5, "Hartree–Fock": 5251.3, "MP2": 5247.5, "CCSD(T)": 5247.3, "ZBL": 5510.8, "Kr–C": 5293.8, "Molière": 5069.5}, {"distance_Å": 0.15, "r²SCAN": 3844.9, "LDA": 3840.9, "PBE0": 3844.3, "ωB97M-V": 3844.6, "Hartree–Fock": 3851.5, "MP2": 3847.7, "CCSD(T)": 3847.7, "ZBL": 4011.8, "Kr–C": 3833.7, "Molière": 3677.7}, {"distance_Å": 0.2, "r²SCAN": 2280.9, "LDA": 2276.9, "PBE0": 2280.8, "ωB97M-V": 2281.3, "Hartree–Fock": 2288.0, "MP2": 2284.4, "CCSD(T)": 2284.5, "ZBL": 2335.2, "Kr–C": 2222.9, "Molière": 2148.0}, {"distance_Å": 0.25, "r²SCAN": 1446.7, "LDA": 1443.2, "PBE0": 1446.7, "ωB97M-V": 1447.0, "Hartree–Fock": 1453.3, "MP2": 1449.9, "CCSD(T)": 1450.2, "ZBL": 1474.6, "Kr–C": 1405.6, "Molière": 1379.6}, {"distance_Å": 0.3, "r²SCAN": 962.2, "LDA": 959.2, "PBE0": 962.3, "ωB97M-V": 962.3, "Hartree–Fock": 968.1, "MP2": 964.9, "CCSD(T)": 965.0, "ZBL": 983.2, "Kr–C": 940.1, "Molière": 945.2}, {"distance_Å": 0.35, "r²SCAN": 670.1, "LDA": 667.3, "PBE0": 669.7, "ωB97M-V": 669.7, "Hartree–Fock": 675.3, "MP2": 672.2, "CCSD(T)": 672.2, "ZBL": 682.3, "Kr–C": 654.0, "Molière": 678.0}, {"distance_Å": 0.4, "r²SCAN": 485.8, "LDA": 483.0, "PBE0": 485.5, "ωB97M-V": 485.5, "Hartree–Fock": 491.2, "MP2": 487.9, "CCSD(T)": 488.0, "ZBL": 488.4, "Kr–C": 468.7, "Molière": 502.7}, {"distance_Å": 0.45, "r²SCAN": 363.6, "LDA": 360.9, "PBE0": 363.4, "ωB97M-V": 363.5, "Hartree–Fock": 369.3, "MP2": 365.8, "CCSD(T)": 365.9, "ZBL": 358.5, "Kr–C": 343.9, "Molière": 382.1}, {"distance_Å": 0.5, "r²SCAN": 277.9, "LDA": 275.3, "PBE0": 277.9, "ωB97M-V": 277.9, "Hartree–Fock": 283.1, "MP2": 280.2, "CCSD(T)": 280.2, "ZBL": 268.8, "Kr–C": 257.3, "Molière": 295.8}, {"distance_Å": 0.6, "r²SCAN": 167.0, "LDA": 165.0, "PBE0": 167.4, "ωB97M-V": 167.6, "Hartree–Fock": 172.0, "MP2": 169.5, "CCSD(T)": 169.6, "ZBL": 158.7, "Kr–C": 150.8, "Molière": 184.4}, {"distance_Å": 0.7, "r²SCAN": 102.8, "LDA": 101.1, "PBE0": 103.1, "ωB97M-V": 103.3, "Hartree–Fock": 107.0, "MP2": 104.8, "CCSD(T)": 104.9, "ZBL": 98.64, "Kr–C": 92.9, "Molière": 119.2}, {"distance_Å": 0.8, "r²SCAN": 65.07, "LDA": 63.75, "PBE0": 65.36, "ωB97M-V": 65.6, "Hartree–Fock": 68.52, "MP2": 66.71, "CCSD(T)": 66.79, "ZBL": 63.7, "Kr–C": 59.43, "Molière": 78.9}, {"distance_Å": 0.9, "r²SCAN": 42.61, "LDA": 41.47, "PBE0": 42.83, "ωB97M-V": 43.08, "Hartree–Fock": 45.38, "MP2": 43.98, "CCSD(T)": 44.03, "ZBL": 42.36, "Kr–C": 39.17, "Molière": 53.14}, {"distance_Å": 1.0, "r²SCAN": 28.8, "LDA": 27.76, "PBE0": 28.93, "ωB97M-V": 29.23, "Hartree–Fock": 31.05, "MP2": 29.94, "CCSD(T)": 30.0, "ZBL": 28.84, "Kr–C": 26.43, "Molière": 36.26}, {"distance_Å": 1.1, "r²SCAN": 19.91, "LDA": 18.94, "PBE0": 19.98, "ωB97M-V": 20.31, "Hartree–Fock": 21.77, "MP2": 20.87, "CCSD(T)": 20.94, "ZBL": 20.02, "Kr–C": 18.16, "Molière": 25.0}, {"distance_Å": 1.2, "r²SCAN": 13.92, "LDA": 13.01, "PBE0": 13.92, "ωB97M-V": 14.3, "Hartree–Fock": 15.46, "MP2": 14.71, "CCSD(T)": 14.79, "ZBL": 14.13, "Kr–C": 12.66, "Molière": 17.38}, {"distance_Å": 1.3, "r²SCAN": 9.732, "LDA": 8.896, "PBE0": 9.696, "ωB97M-V": 10.08, "Hartree–Fock": 10.99, "MP2": 10.38, "CCSD(T)": 10.47, "ZBL": 10.12, "Kr–C": 8.935, "Molière": 12.17}, {"distance_Å": 1.4, "r²SCAN": 6.766, "LDA": 6.009, "PBE0": 6.697, "ωB97M-V": 7.038, "Hartree–Fock": 7.783, "MP2": 7.297, "CCSD(T)": 7.298, "ZBL": 7.344, "Kr–C": 6.364, "Molière": 8.573}, {"distance_Å": 1.5, "r²SCAN": 4.661, "LDA": 3.99, "PBE0": 4.573, "ωB97M-V": 4.853, "Hartree–Fock": 5.472, "MP2": 5.105, "CCSD(T)": 5.062, "ZBL": 5.394, "Kr–C": 4.567, "Molière": 6.07}, {"distance_Å": 1.6, "r²SCAN": 3.179, "LDA": 2.596, "PBE0": 3.085, "ωB97M-V": 3.312, "Hartree–Fock": 3.824, "MP2": 3.536, "CCSD(T)": 3.485, "ZBL": 4.006, "Kr–C": 3.298, "Molière": 4.317}, {"distance_Å": 1.8, "r²SCAN": 1.447, "LDA": 1.036, "PBE0": 1.369, "ωB97M-V": 1.514, "Hartree–Fock": 1.867, "MP2": 1.718, "CCSD(T)": 1.644, "ZBL": 2.278, "Kr–C": 1.746, "Molière": 2.208}, {"distance_Å": 2.0, "r²SCAN": 0.667, "LDA": 0.405, "PBE0": 0.617, "ωB97M-V": 0.705, "Hartree–Fock": 0.958, "MP2": 0.911, "CCSD(T)": 0.815, "ZBL": 1.343, "Kr–C": 0.939, "Molière": 1.143}, {"distance_Å": 2.2, "r²SCAN": 0.34, "LDA": 0.164, "PBE0": 0.319, "ωB97M-V": 0.37, "Hartree–Fock": 0.542, "MP2": 0.572, "CCSD(T)": 0.463, "ZBL": 0.817, "Kr–C": 0.511, "Molière": 0.598}, {"distance_Å": 2.4, "r²SCAN": 0.205, "LDA": 0.097, "PBE0": 0.206, "ωB97M-V": 0.239, "Hartree–Fock": 0.329, "MP2": 0.429, "CCSD(T)": 0.316, "ZBL": 0.51, "Kr–C": 0.28, "Molière": 0.316}, {"distance_Å": 2.6, "r²SCAN": 0.136, "LDA": 0.078, "PBE0": 0.149, "ωB97M-V": 0.183, "Hartree–Fock": 0.226, "MP2": 0.357, "CCSD(T)": 0.246, "ZBL": 0.325, "Kr–C": 0.155, "Molière": 0.168}, {"distance_Å": 2.8, "r²SCAN": 0.101, "LDA": 0.069, "PBE0": 0.117, "ωB97M-V": 0.147, "Hartree–Fock": 0.168, "MP2": 0.307, "CCSD(T)": 0.2, "ZBL": 0.211, "Kr–C": 0.086, "Molière": 0.09}, {"distance_Å": 3.0, "r²SCAN": 0.078, "LDA": 0.056, "PBE0": 0.091, "ωB97M-V": 0.115, "Hartree–Fock": 0.129, "MP2": 0.263, "CCSD(T)": 0.161, "ZBL": 0.139, "Kr–C": 0.048, "Molière": 0.048}, {"distance_Å": 3.25, "r²SCAN": 0.056, "LDA": 0.038, "PBE0": 0.063, "ωB97M-V": 0.079, "Hartree–Fock": 0.093, "MP2": 0.216, "CCSD(T)": 0.12, "ZBL": 0.084, "Kr–C": 0.023, "Molière": 0.022}], "closest_approach": {"about": "The turning point of a head-on collision with that energy in the centre-of-mass frame, by interpolating each method's energies.", "values": [{"energy_eV": 1, "distance_Å": {"r²SCAN": 1.894, "LDA": 1.808, "PBE0": 1.877, "ωB97M-V": 1.906, "Hartree–Fock": 1.986, "MP2": 1.967, "CCSD(T)": 1.938, "ZBL": 2.117, "Kr–C": 1.979, "Molière": 2.041}, "formulas'_errors_in_%_of_r²SCAN's_distance": {"ZBL": 11.8, "Kr–C": 4.5, "Molière": 7.8}, "of_the_methods_but_Hartree–Fock": {"spread_in_%_of_r²SCAN's_distance": 8.4, "against_ZBL": "all stop the atoms closer together"}}, {"energy_eV": 3, "distance_Å": {"r²SCAN": 1.615, "LDA": 1.567, "PBE0": 1.607, "ωB97M-V": 1.625, "Hartree–Fock": 1.667, "MP2": 1.645, "CCSD(T)": 1.64, "ZBL": 1.701, "Kr–C": 1.629, "Molière": 1.708}, "formulas'_errors_in_%_of_r²SCAN's_distance": {"ZBL": 5.3, "Kr–C": 0.9, "Molière": 5.8}, "of_the_methods_but_Hartree–Fock": {"spread_in_%_of_r²SCAN's_distance": 4.8, "against_ZBL": "all stop the atoms closer together"}}, {"energy_eV": 10, "distance_Å": {"r²SCAN": 1.292, "LDA": 1.269, "PBE0": 1.292, "ωB97M-V": 1.302, "Hartree–Fock": 1.328, "MP2": 1.311, "CCSD(T)": 1.313, "ZBL": 1.304, "Kr–C": 1.267, "Molière": 1.356}, "formulas'_errors_in_%_of_r²SCAN's_distance": {"ZBL": 0.9, "Kr–C": -1.9, "Molière": 4.9}, "of_the_methods_but_Hartree–Fock": {"spread_in_%_of_r²SCAN's_distance": 3.4, "against_ZBL": "they disagree on the sign"}}, {"energy_eV": 30, "distance_Å": {"r²SCAN": 0.989, "LDA": 0.98, "PBE0": 0.991, "ωB97M-V": 0.993, "Hartree–Fock": 1.009, "MP2": 1.0, "CCSD(T)": 1.0, "ZBL": 0.989, "Kr–C": 0.967, "Molière": 1.051}, "formulas'_errors_in_%_of_r²SCAN's_distance": {"ZBL": 0.0, "Kr–C": -2.2, "Molière": 6.2}, "of_the_methods_but_Hartree–Fock": {"spread_in_%_of_r²SCAN's_distance": 2.0, "against_ZBL": "they disagree on the sign"}}, {"energy_eV": 100, "distance_Å": {"r²SCAN": 0.706, "LDA": 0.702, "PBE0": 0.707, "ωB97M-V": 0.707, "Hartree–Fock": 0.715, "MP2": 0.71, "CCSD(T)": 0.71, "ZBL": 0.697, "Kr–C": 0.684, "Molière": 0.742}, "formulas'_errors_in_%_of_r²SCAN's_distance": {"ZBL": -1.2, "Kr–C": -3.1, "Molière": 5.1}, "of_the_methods_but_Hartree–Fock": {"spread_in_%_of_r²SCAN's_distance": 1.1, "against_ZBL": "all stop the atoms farther apart"}}, {"energy_eV": 300, "distance_Å": {"r²SCAN": 0.4856, "LDA": 0.4839, "PBE0": 0.4855, "ωB97M-V": 0.4856, "Hartree–Fock": 0.4889, "MP2": 0.487, "CCSD(T)": 0.487, "ZBL": 0.4805, "Kr–C": 0.4731, "Molière": 0.4972}, "formulas'_errors_in_%_of_r²SCAN's_distance": {"ZBL": -1.0, "Kr–C": -2.6, "Molière": 2.4}, "of_the_methods_but_Hartree–Fock": {"spread_in_%_of_r²SCAN's_distance": 0.6, "against_ZBL": "all stop the atoms farther apart"}}, {"energy_eV": 1000, "distance_Å": {"r²SCAN": 0.295, "LDA": 0.2946, "PBE0": 0.295, "ωB97M-V": 0.295, "Hartree–Fock": 0.2958, "MP2": 0.2954, "CCSD(T)": 0.2954, "ZBL": 0.2978, "Kr–C": 0.2919, "Molière": 0.2921}, "formulas'_errors_in_%_of_r²SCAN's_distance": {"ZBL": 0.9, "Kr–C": -1.0, "Molière": -1.0}, "of_the_methods_but_Hartree–Fock": {"spread_in_%_of_r²SCAN's_distance": 0.3, "against_ZBL": "all stop the atoms closer together"}}, {"energy_eV": 3000, "distance_Å": {"r²SCAN": 0.1726, "LDA": 0.1724, "PBE0": 0.1725, "ωB97M-V": 0.1726, "Hartree–Fock": 0.1728, "MP2": 0.1727, "CCSD(T)": 0.1727, "ZBL": 0.1757, "Kr–C": 0.1713, "Molière": 0.1677}, "formulas'_errors_in_%_of_r²SCAN's_distance": {"ZBL": 1.8, "Kr–C": -0.8, "Molière": -2.8}, "of_the_methods_but_Hartree–Fock": {"spread_in_%_of_r²SCAN's_distance": 0.1, "against_ZBL": "all stop the atoms closer together"}}]}, "momentum_transfer_cross_section": {"about": "The classical scattering integral of 1 − cos θ over the impact area, at that energy in the centre-of-mass frame, by our own quadrature. A calculated curve counts only where it's positive, so the pair's attraction is left out. The nuclear stopping is the energy that the moving atom loses to one at rest, integrated over the impact area, and so is that area times half its loss in a head-on collision. It's for the elements' mean masses, and leaves out electronic stopping.", "values": [{"energy_eV": 100, "area_Å²": {"r²SCAN": 1.96, "LDA": 1.94, "PBE0": 1.96, "ωB97M-V": 1.97, "Hartree–Fock": 2.02, "MP2": 1.98, "CCSD(T)": 1.99, "ZBL": 1.92, "Kr–C": 1.85, "Molière": 2.2}, "formulas'_errors_in_%_of_r²SCAN's_area": {"ZBL": -1.6, "Kr–C": -5.4, "Molière": 12.3}, "nuclear_stopping": {"He on La": {"energy_in_the_laboratory_eV": 103, "eV_Å²": {"r²SCAN": 11.0, "ZBL": 10.8}}, "La on He": {"energy_in_the_laboratory_eV": 3570, "eV_Å²": {"r²SCAN": 380.0, "ZBL": 374.0}}}}, {"energy_eV": 300, "area_Å²": {"r²SCAN": 0.988, "LDA": 0.981, "PBE0": 0.99, "ωB97M-V": 0.99, "Hartree–Fock": 1.01, "MP2": 0.997, "CCSD(T)": 0.998, "ZBL": 0.958, "Kr–C": 0.928, "Molière": 1.06}, "formulas'_errors_in_%_of_r²SCAN's_area": {"ZBL": -3.0, "Kr–C": -6.1, "Molière": 7.5}, "nuclear_stopping": {"He on La": {"energy_in_the_laboratory_eV": 309, "eV_Å²": {"r²SCAN": 16.6, "ZBL": 16.1}}, "La on He": {"energy_in_the_laboratory_eV": 10711, "eV_Å²": {"r²SCAN": 576.0, "ZBL": 559.0}}}}, {"energy_eV": 1000, "area_Å²": {"r²SCAN": 0.393, "LDA": 0.391, "PBE0": 0.393, "ωB97M-V": 0.392, "Hartree–Fock": 0.396, "MP2": 0.394, "CCSD(T)": 0.394, "ZBL": 0.394, "Kr–C": 0.381, "Molière": 0.4}, "formulas'_errors_in_%_of_r²SCAN's_area": {"ZBL": 0.4, "Kr–C": -2.9, "Molière": 1.9}, "nuclear_stopping": {"He on La": {"energy_in_the_laboratory_eV": 1029, "eV_Å²": {"r²SCAN": 22.0, "ZBL": 22.1}}, "La on He": {"energy_in_the_laboratory_eV": 35704, "eV_Å²": {"r²SCAN": 763.0, "ZBL": 767.0}}}}, {"energy_eV": 3000, "area_Å²": {"r²SCAN": 0.148, "LDA": 0.148, "PBE0": 0.148, "ωB97M-V": 0.148, "Hartree–Fock": 0.149, "MP2": 0.148, "CCSD(T)": 0.148, "ZBL": 0.151, "Kr–C": 0.145, "Molière": 0.142}, "formulas'_errors_in_%_of_r²SCAN's_area": {"ZBL": 2.0, "Kr–C": -2.5, "Molière": -4.2}, "nuclear_stopping": {"He on La": {"energy_in_the_laboratory_eV": 3086, "eV_Å²": {"r²SCAN": 24.9, "ZBL": 25.4}}, "La on He": {"energy_in_the_laboratory_eV": 107111, "eV_Å²": {"r²SCAN": 864.0, "ZBL": 882.0}}}}]}, "electronic_states": {"about": "In r²SCAN. The screening is the energy as a share of the bare nuclei's repulsion. The spin is the excess of electrons with one spin over those with the other, or 2S. Where S² is well over S(S + 1), the determinant mixes several spin states, and its spin needn't be the true ground state's. Other methods' spins are given where their lowest configuration's differs. A dipole is positive if the second atom's end is. The next configuration's energy is over the lowest's, and is given only where one that was run lies within 1 eV. It has to differ in its numbers of σ, π, δ or φ electrons, or of doubly filled orbitals.", "values": [{"distance_Å": 0.1, "screening": 0.461, "electrons": "25 σ, 26 π, 8 δ", "spin": 1, "S²": 1.78, "highest_filled_level_eV": -3.25, "dipole_D": 1.5, "spin_in_other_methods": {"LDA": 3, "PBE0": 3, "ωB97M-V": 3, "Hartree–Fock": 3, "MP2": 3, "CCSD(T)": 3}, "next_configuration_eV": 0.18, "starts_tried": 40}, {"distance_Å": 0.125, "screening": 0.399, "electrons": "26 σ, 25 π, 8 δ", "spin": 1, "S²": 1.27, "highest_filled_level_eV": -3.22, "dipole_D": 1.46, "next_configuration_eV": 0.31, "starts_tried": 21}, {"distance_Å": 0.15, "screening": 0.351, "electrons": "25 σ, 26 π, 8 δ", "spin": 3, "S²": 3.75, "highest_filled_level_eV": -1.88, "dipole_D": -0.27, "spin_in_other_methods": {"PBE0": 1, "ωB97M-V": 1, "Hartree–Fock": 1, "MP2": 1, "CCSD(T)": 1}, "next_configuration_eV": 0.16, "starts_tried": 20}, {"distance_Å": 0.2, "screening": 0.278, "electrons": "25 σ, 26 π, 8 δ", "spin": 3, "S²": 3.75, "highest_filled_level_eV": -2.12, "dipole_D": -0.12, "spin_in_other_methods": {"ωB97M-V": 1, "Hartree–Fock": 1, "MP2": 1, "CCSD(T)": 1}, "next_configuration_eV": 0.87, "starts_tried": 20}, {"distance_Å": 0.25, "screening": 0.22, "electrons": "25 σ, 26 π, 8 δ", "spin": 3, "S²": 3.75, "highest_filled_level_eV": -2.19, "dipole_D": 0.03, "spin_in_other_methods": {"Hartree–Fock": 1}, "starts_tried": 20}, {"distance_Å": 0.3, "screening": 0.176, "electrons": "25 σ, 26 π, 8 δ", "spin": 3, "S²": 3.75, "highest_filled_level_eV": -1.98, "dipole_D": 0.16, "spin_in_other_methods": {"ωB97M-V": 1, "Hartree–Fock": 1, "MP2": 1, "CCSD(T)": 1}, "next_configuration_eV": 0.68, "starts_tried": 20}, {"distance_Å": 0.35, "screening": 0.143, "electrons": "26 σ, 25 π, 8 δ", "spin": 1, "S²": 0.78, "highest_filled_level_eV": -3.22, "dipole_D": 2.63, "spin_in_other_methods": {"LDA": 3}, "next_configuration_eV": 0.02, "starts_tried": 16}, {"distance_Å": 0.4, "screening": 0.118, "electrons": "26 σ, 25 π, 8 δ", "spin": 1, "S²": 0.97, "highest_filled_level_eV": -3.15, "dipole_D": 2.85, "next_configuration_eV": 0.46, "starts_tried": 16}, {"distance_Å": 0.45, "screening": 0.0997, "electrons": "26 σ, 25 π, 8 δ", "spin": 1, "S²": 0.99, "highest_filled_level_eV": -3.04, "dipole_D": 2.59, "next_configuration_eV": 0.23, "starts_tried": 19}, {"distance_Å": 0.5, "screening": 0.0846, "electrons": "26 σ, 25 π, 8 δ", "spin": 3, "S²": 3.75, "highest_filled_level_eV": -2.3, "dipole_D": -0.56, "spin_in_other_methods": {"LDA": 1, "PBE0": 1, "ωB97M-V": 1, "Hartree–Fock": 1, "MP2": 1, "CCSD(T)": 1}, "next_configuration_eV": 0.04, "starts_tried": 19}, {"distance_Å": 0.6, "screening": 0.061, "electrons": "25 σ, 26 π, 8 δ", "spin": 3, "S²": 3.76, "highest_filled_level_eV": -2.9, "dipole_D": -0.67, "spin_in_other_methods": {"ωB97M-V": 1, "CCSD(T)": 1}, "next_configuration_eV": 0.28, "starts_tried": 19}, {"distance_Å": 0.7, "screening": 0.0438, "electrons": "25 σ, 26 π, 8 δ", "spin": 3, "S²": 3.76, "highest_filled_level_eV": -3.04, "dipole_D": -0.15, "next_configuration_eV": 0.87, "starts_tried": 15}, {"distance_Å": 0.8, "screening": 0.0317, "electrons": "25 σ, 26 π, 8 δ", "spin": 3, "S²": 3.76, "highest_filled_level_eV": -3.16, "dipole_D": 0.67, "next_configuration_eV": 0.93, "starts_tried": 15}, {"distance_Å": 0.9, "screening": 0.0234, "electrons": "25 σ, 26 π, 8 δ", "spin": 3, "S²": 3.76, "highest_filled_level_eV": -3.24, "dipole_D": 1.35, "next_configuration_eV": 0.91, "starts_tried": 15}, {"distance_Å": 1.0, "screening": 0.0175, "electrons": "25 σ, 26 π, 8 δ", "spin": 3, "S²": 3.76, "highest_filled_level_eV": -3.25, "dipole_D": 1.74, "next_configuration_eV": 0.84, "starts_tried": 15}, {"distance_Å": 1.1, "screening": 0.0133, "electrons": "25 σ, 26 π, 8 δ", "spin": 3, "S²": 3.76, "highest_filled_level_eV": -3.23, "dipole_D": 1.86, "next_configuration_eV": 0.74, "starts_tried": 15}, {"distance_Å": 1.2, "screening": 0.0102, "electrons": "25 σ, 26 π, 8 δ", "spin": 3, "S²": 3.76, "highest_filled_level_eV": -3.19, "dipole_D": 1.75, "next_configuration_eV": 0.63, "starts_tried": 15}, {"distance_Å": 1.3, "screening": 0.00771, "electrons": "25 σ, 26 π, 8 δ", "spin": 3, "S²": 3.76, "highest_filled_level_eV": -3.14, "dipole_D": 1.52, "next_configuration_eV": 0.52, "starts_tried": 15}, {"distance_Å": 1.4, "screening": 0.00577, "electrons": "25 σ, 26 π, 8 δ", "spin": 3, "S²": 3.76, "highest_filled_level_eV": -3.11, "dipole_D": 1.24, "spin_in_other_methods": {"ωB97M-V": 1, "CCSD(T)": 1}, "next_configuration_eV": 0.6, "starts_tried": 15}, {"distance_Å": 1.5, "screening": 0.00426, "electrons": "25 σ, 26 π, 8 δ", "spin": 3, "S²": 3.76, "highest_filled_level_eV": -3.07, "dipole_D": 0.93, "spin_in_other_methods": {"ωB97M-V": 1, "MP2": 1, "CCSD(T)": 1}, "next_configuration_eV": 0.45, "starts_tried": 15}, {"distance_Å": 1.6, "screening": 0.0031, "electrons": "25 σ, 26 π, 8 δ", "spin": 3, "S²": 3.75, "highest_filled_level_eV": -3.05, "dipole_D": 0.65, "spin_in_other_methods": {"ωB97M-V": 1, "MP2": 1, "CCSD(T)": 1}, "next_configuration_eV": 0.33, "starts_tried": 18}, {"distance_Å": 1.8, "screening": 0.00159, "electrons": "25 σ, 26 π, 8 δ", "spin": 3, "S²": 3.75, "highest_filled_level_eV": -3.02, "dipole_D": 0.13, "spin_in_other_methods": {"ωB97M-V": 1, "MP2": 1, "CCSD(T)": 1}, "next_configuration_eV": 0.17, "starts_tried": 18}, {"distance_Å": 2.0, "screening": 0.000813, "electrons": "25 σ, 26 π, 8 δ", "spin": 3, "S²": 3.75, "highest_filled_level_eV": -3.0, "dipole_D": -0.26, "spin_in_other_methods": {"ωB97M-V": 1, "MP2": 1, "CCSD(T)": 1}, "next_configuration_eV": 0.07, "starts_tried": 26}, {"distance_Å": 2.2, "screening": 0.000456, "electrons": "25 σ, 26 π, 8 δ", "spin": 3, "S²": 3.75, "highest_filled_level_eV": -2.99, "dipole_D": -0.52, "spin_in_other_methods": {"LDA": 1, "ωB97M-V": 1, "MP2": 1, "CCSD(T)": 1}, "next_configuration_eV": 0.03, "starts_tried": 26}, {"distance_Å": 2.4, "screening": 0.0003, "electrons": "25 σ, 25 π, 9 δ", "spin": 3, "S²": 3.75, "highest_filled_level_eV": -2.85, "dipole_D": -0.73, "spin_in_other_methods": {"LDA": 1, "PBE0": 1, "ωB97M-V": 1, "MP2": 1, "CCSD(T)": 1}, "next_configuration_eV": 0.01, "starts_tried": 19}, {"distance_Å": 2.6, "screening": 0.000216, "electrons": "25 σ, 25 π, 9 δ", "spin": 3, "S²": 3.75, "highest_filled_level_eV": -2.87, "dipole_D": -0.8, "spin_in_other_methods": {"LDA": 1, "PBE0": 1, "ωB97M-V": 1, "MP2": 1, "CCSD(T)": 1}, "next_configuration_eV": 0.02, "starts_tried": 19}, {"distance_Å": 2.8, "screening": 0.000173, "electrons": "25 σ, 25 π, 9 δ", "spin": 3, "S²": 3.75, "highest_filled_level_eV": -2.89, "dipole_D": -0.78, "spin_in_other_methods": {"LDA": 1, "PBE0": 1, "ωB97M-V": 1, "MP2": 1, "CCSD(T)": 1}, "next_configuration_eV": 0.03, "starts_tried": 19}, {"distance_Å": 3.0, "screening": 0.000143, "electrons": "25 σ, 25 π, 9 δ", "spin": 3, "S²": 3.75, "highest_filled_level_eV": -2.9, "dipole_D": -0.71, "spin_in_other_methods": {"LDA": 1, "PBE0": 1, "ωB97M-V": 1, "MP2": 1, "CCSD(T)": 1}, "next_configuration_eV": 0.03, "starts_tried": 21}, {"distance_Å": 3.25, "screening": 0.00011, "electrons": "25 σ, 25 π, 9 δ", "spin": 3, "S²": 3.75, "highest_filled_level_eV": -2.91, "dipole_D": -0.59, "spin_in_other_methods": {"LDA": 1, "PBE0": 1, "ωB97M-V": 1, "MP2": 1, "CCSD(T)": 1}, "next_configuration_eV": 0.03, "starts_tried": 23}]}, "convergence_with_the_basis": [{"distance_Å": 0.15, "r²SCAN_eV": {"double_zeta": 3849.0, "triple_zeta": 3844.9, "quadruple_zeta": 3843.1}, "triple_over_quadruple_in_%": 0.0}, {"distance_Å": 0.5, "r²SCAN_eV": {"double_zeta": 280.7, "triple_zeta": 277.9, "quadruple_zeta": 276.9}, "triple_over_quadruple_in_%": 0.3}, {"distance_Å": 1.0, "r²SCAN_eV": {"double_zeta": 29.29, "triple_zeta": 28.8, "quadruple_zeta": 28.72}, "triple_over_quadruple_in_%": 0.3}, {"distance_Å": 1.6, "r²SCAN_eV": {"double_zeta": 3.19, "triple_zeta": 3.179, "quadruple_zeta": 3.174}, "triple_over_quadruple_in_%": 0.1}], "against_VASP": {"about": "How close VASP's PAW files can come. These are other runs than those above: r²SCAN without spin and with Fermi smearing of 0.3 eV, for the pair and its atoms, so that both codes treat spin and occupations alike. The values are free energies. VASP had its PBE-made files, a cubic box of 11 Å and the stated cutoff. Its error is against PySCF with all electrons, and includes those of its frozen cores, its overlapping spheres, its cutoff and its box, and that of PySCF's basis. The box's reached 3.5% in tests with Cs, at 3 eV. VASP's error is given as a percentage only where the all-electron repulsion is over 3 eV. A null is a run that didn't converge or finish, as VASP's may not where its spheres overlap far.", "values": [{"distance_Å": 0.6, "all_electrons_eV": 167.4, "VASP_eV": {"He and La_s at 400 eV": 174.6, "He and La at 400 eV": 141.0, "He_GW and La_GW at 900 eV": 152.1}, "error_in_%": {"He and La_s at 400 eV": 4.3, "He and La at 400 eV": -15.8, "He_GW and La_GW at 900 eV": -9.2}}, {"distance_Å": 0.7, "all_electrons_eV": 103.4, "VASP_eV": {"He and La_s at 400 eV": 123.1, "He and La at 400 eV": 102.1, "He_GW and La_GW at 900 eV": 98.46}, "error_in_%": {"He and La_s at 400 eV": 19.0, "He and La at 400 eV": -1.3, "He_GW and La_GW at 900 eV": -4.8}}, {"distance_Å": 0.8, "all_electrons_eV": 65.8, "VASP_eV": {"He and La_s at 400 eV": 88.47, "He and La at 400 eV": 70.59, "He_GW and La_GW at 900 eV": 63.96}, "error_in_%": {"He and La_s at 400 eV": 34.4, "He and La at 400 eV": 7.3, "He_GW and La_GW at 900 eV": -2.8}}, {"distance_Å": 0.9, "all_electrons_eV": 43.36, "VASP_eV": {"He and La_s at 400 eV": 64.58, "He and La at 400 eV": 47.46, "He_GW and La_GW at 900 eV": 42.57}, "error_in_%": {"He and La_s at 400 eV": 49.0, "He and La at 400 eV": 9.5, "He_GW and La_GW at 900 eV": -1.8}}, {"distance_Å": 1.0, "all_electrons_eV": 29.52, "VASP_eV": {"He and La_s at 400 eV": 47.04, "He and La at 400 eV": 31.77, "He_GW and La_GW at 900 eV": 29.26}, "error_in_%": {"He and La_s at 400 eV": 59.4, "He and La at 400 eV": 7.6, "He_GW and La_GW at 900 eV": -0.9}}, {"distance_Å": 1.1, "all_electrons_eV": 20.58, "VASP_eV": {"He and La_s at 400 eV": 33.22, "He and La at 400 eV": 21.51, "He_GW and La_GW at 900 eV": 20.53}, "error_in_%": {"He and La_s at 400 eV": 61.4, "He and La at 400 eV": 4.5, "He_GW and La_GW at 900 eV": -0.2}}, {"distance_Å": 1.2, "all_electrons_eV": 14.52, "VASP_eV": {"He and La_s at 400 eV": 22.2, "He and La at 400 eV": 14.83, "He_GW and La_GW at 900 eV": 14.51}, "error_in_%": {"He and La_s at 400 eV": 52.9, "He and La at 400 eV": 2.1, "He_GW and La_GW at 900 eV": -0.1}}, {"distance_Å": 1.3, "all_electrons_eV": 10.27, "VASP_eV": {"He and La_s at 400 eV": 13.99, "He and La at 400 eV": 10.34, "He_GW and La_GW at 900 eV": 10.24}, "error_in_%": {"He and La_s at 400 eV": 36.3, "He and La at 400 eV": 0.7, "He_GW and La_GW at 900 eV": -0.2}}, {"distance_Å": 1.4, "all_electrons_eV": 7.233, "VASP_eV": {"He and La_s at 400 eV": 8.546, "He and La at 400 eV": 7.222, "He_GW and La_GW at 900 eV": 7.201}, "error_in_%": {"He and La_s at 400 eV": 18.2, "He and La at 400 eV": -0.2, "He_GW and La_GW at 900 eV": -0.4}}, {"distance_Å": 1.5, "all_electrons_eV": 5.058, "VASP_eV": {"He and La_s at 400 eV": 5.323, "He and La at 400 eV": 5.021, "He_GW and La_GW at 900 eV": 5.031}, "error_in_%": {"He and La_s at 400 eV": 5.2, "He and La at 400 eV": -0.7, "He_GW and La_GW at 900 eV": -0.5}}, {"distance_Å": 1.6, "all_electrons_eV": 3.509, "VASP_eV": {"He and La_s at 400 eV": 3.517, "He and La at 400 eV": 3.475, "He_GW and La_GW at 900 eV": 3.491}, "error_in_%": {"He and La_s at 400 eV": 0.2, "He and La at 400 eV": -1.0, "He_GW and La_GW at 900 eV": -0.5}}]}, "run_times": ["a free atom's levels in PySCF, in r²SCAN and then Hartree–Fock, to choose its frozen core, 2 runs (1 atoms): 2 to 38 s each on 16 vCPUs (AMD EPYC).", "all-electron runs of a free atom in PySCF: a search of its configurations in r²SCAN, and then LDA, PBE0, ωB97M-V, Hartree–Fock, MP2 and CCSD(T), 2 runs (1 atoms): 6 to 610 s each on 16 vCPUs (AMD EPYC).", "all-electron runs of the pair at each distance in PySCF: a search of its configurations in r²SCAN, and then LDA, PBE0, ωB97M-V, Hartree–Fock, MP2 and CCSD(T) (2 atoms): 4,264 s on 32 vCPUs (AMD EPYC).", "a search of the pair's configurations, in all-electron Hartree–Fock in PySCF (2 atoms): 1,817 s on 16 vCPUs (AMD EPYC).", "all-electron runs of a free atom in PySCF, from each high-spin filling of its s and d orbitals: r²SCAN, LDA, PBE0, ωB97M-V, Hartree–Fock, MP2 and CCSD(T) (1 atoms): 790 s on 16 vCPUs (AMD EPYC).", "all-electron r²SCAN single points without spin in PySCF, of the pair and its atoms (2 atoms): 39 s on 16 vCPUs (AMD EPYC)."]}